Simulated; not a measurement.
{"formula": "Sr2ZnAsP", "space_group": "Cmc2_1", "property": "refractive index and optical absorption", "method": {"name": "r²SCAN+rVV10 by independent particles, moved to HSE06's gap, without excitons, local fields, phonons or spin–orbit coupling", "program": "dft", "known_error": "In our tests on 54 crystals with direct gaps over 1.2 eV, it missed the refractive index measured below the gap by 3% on average, while Abbe numbers were about a quarter too high, and absorption near the edge was often only half the measured."}, "notes": ["The onsets share the error of HSE06's gap. In our tests on 150 semiconductors to which it gave 1 to 4 eV, HSE06 missed the measured gap by 0.3 eV on average, and was up to about 1 eV too narrow in ionic ones."], "caution": "Some of these results are doubtful; see the notes after them.", "values": {"refractive_index_at_long_wavelengths": 2.94, "electronic_permittivity": 8.64, "refractive_index_at_589_nm": 3.46, "refractive_index_at_589_nm_by_polarisation": {"along a": 3.5, "along b": 3.4, "along c": 3.48}, "birefringence_at_long_wavelengths": 0.057, "birefringence_at_589_nm": 0.096, "abbe_number": null, "onset_of_direct_absorption_at_1_per_μm_eV": 1.57, "onset_above_band_gap_eV": 0.32, "onset_of_direct_absorption_at_10_per_μm_eV": 2.4, "direct_absorption_at_589_nm_per_μm": 5.4, "efficiency_of_an_ideal_solar_cell_0.5_μm_thick_by_direct_absorption_percent": 24.6}, "structure": {"cell": {"a": 4.242, "b": 16.143, "c": 7.559}, "sites": [["Sr", "4a", 0, 0.0352, 0], ["Sr", "4a", 0, 0.2102, 0.3392], ["Zn", "4a", 0, 0.4053, 0.1476], ["As", "4a", 0, 0.4357, 0.7963], ["P", "4a", 0, 0.1642, 0.723]], "relaxed_in": "r²SCAN+rVV10", "starting_structure": "a calculated one from the Open Quantum Materials Database"}, "ground_state": {"method": "r²SCAN+rVV10", "program": "dft", "energy_above_hull_meV_per_atom": 0, "magnetic_order": "none"}, "notes_on_the_results": {"notes": ["Every transition is moved up by 0.35 eV, which makes the least direct gap 1.25 eV, as in HSE06. That is also its band gap.", "The transition across r²SCAN+rVV10's least direct gap, at Γ, is weak: its Kane energy 2|p|²/m is 0.41 eV, as a mean over polarisations (1.2 along a, 0.00 along b and 0.00 along c). The first transition at that point whose mean Kane energy is 1 eV or more lies 0.25 eV higher.", "Direct absorption that is under 1 per μm, but can still matter in a thick piece, begins at the least direct gap of 1.25 eV.", "Some polarisation reaches 1 per μm at 1.52 eV, and at 1.61 eV all of them do, a spread of 0.09 eV. By axis, it is first reached at 1.61 eV along a, 1.52 eV along b and 1.60 eV along c.", "Up to 8 eV, the mean ε₂, smoothed, has a peak of 13 at 3.4 eV.", "Light of 589 nm lies above the direct gap, so the index there is the real part of a complex one, which we haven't tested and which can change fast with the wavelength. The mean index rises by 0.3213 from 656 to 486 nm, for an Abbe number of 7.7, which doesn't count, since the crystal absorbs at or near those wavelengths.", "Sunlight (AM1.5G) offers 37.4 mA/cm² above the band gap of 1.25 eV, of which a film 500 nm thick on a mirror, with no reflection at its front, absorbs 28.1. With only the radiative loss of a perfect absorber with that gap, a film's efficiency would be 24.6%.", "The remaining notes are on the crystal's structure and ground state.", "At its size, the gap in r²SCAN+rVV10 is typically 20 to 40% too narrow, by our tests, and can be under half the real one."]}, "run_times": {"this_property": ["HSE06 single point (10 atoms, 80 k-points): 27 s on 16 vCPUs (AMD EPYC).", "r²SCAN+rVV10 single point with independent-particle optics, 2 runs (10 atoms, 144 k-points): 51 s (1 k-point for the optics, 36 empty bands) and 6.7 min (68 empty bands) on 4 vCPUs (AMD EPYC).", "Together these used 37 vCPU-minutes."]}}